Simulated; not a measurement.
{"formula": "NH4Fe(HCO2)Cl2", "space_group": "C2/c", "property": "refractive index and optical absorption", "method": {"name": "r²SCAN+U+rVV10 by independent particles, moved to HSE06's gap, without excitons, local fields, phonons or spin–orbit coupling", "program": "dft", "known_error": "We have no test on magnets, and in our tests on 54 other crystals with direct gaps over 1.2 eV, it missed the refractive index measured below the gap by 3% on average."}, "notes": ["In a magnet one shift for all transitions is crude, and those within an ion's own shell, which colour many such crystals, are missing. Local fields would lower the index and the absorption most for light polarised perpendicular to its chains.", "The onsets share the error of HSE06's gap. In our tests on 44 magnetic insulators of 3d metals, HSE06 missed the measured gap, mostly an edge of absorption, by 0.7 eV on average, and was usually too wide.", "The remaining notes are on the crystal's structure and ground state.", "In our tests on oxides, the gap in r²SCAN with a U missed measured ones by 0.5 eV on average, and was about as often too wide as too narrow.", "r²SCAN+U+rVV10 can choose the wrong magnetic order, or give one to a crystal that really has none."], "caution": "Some of these results are doubtful; see the notes after them.", "structure": {"cell": {"a": 7.842, "b": 11.04, "c": 6.912, "beta": 108.2}, "sites": [["N", "4e", 0, 0.3291, 0.25], ["H", "4e", 0, 0.6693, 0.25], ["H", "8f", 0.0182, 0.2757, 0.3779], ["H", "8f", 0.1089, 0.3843, 0.2675], ["Fe", "4a", 0, 0, 0], ["C", "4e", 0, 0.7686, 0.25], ["O", "8f", 0.0071, 0.1799, 0.59], ["Cl", "8f", 0.2326, 0.0466, 0.3324]], "relaxed_in": "r²SCAN+U+rVV10 (U = 2.5 eV on Fe)", "starting_structure": "a measured one from the Crystallography Open Database"}, "values": {"refractive_index_at_long_wavelengths": 1.69, "electronic_permittivity": 2.85, "refractive_index_at_589_nm": 1.71, "refractive_index_at_589_nm_by_polarisation": {"nearly perpendicular to the bc plane": 1.66, "along b": 1.67, "at 6° from c": 1.8}, "birefringence_at_long_wavelengths": 0.132, "birefringence_at_589_nm": 0.143, "abbe_number": 40, "onset_of_direct_absorption_at_1_per_μm_eV": 4.11, "onset_above_band_gap_eV": 0.43, "onset_of_direct_absorption_at_10_per_μm_eV": 5.69, "direct_absorption_at_589_nm_per_μm": 0, "efficiency_of_an_ideal_solar_cell_0.5_μm_thick_by_direct_absorption_percent": 0.0}, "ground_state": {"method": "r²SCAN+U+rVV10", "program": "dft", "energy_above_hull_meV_per_atom": 47, "magnetic_order": "ferromagnetic", "kind_of_order_is_decided_in_this_method": false}, "notes_on_the_results": {"notes": ["Every transition is moved up by 0.56 eV, which makes the least direct gap 3.68 eV, as in HSE06. That is also its band gap.", "The transition across r²SCAN+U+rVV10's least direct gap, at Γ, is forbidden or nearly so: its Kane energy 2|p|²/m is under 0.01 eV. The first transition at that point whose mean Kane energy is 1 eV or more lies 2.60 eV higher.", "Direct absorption that is under 1 per μm, but can still matter in a thick piece, begins at the least direct gap of 3.68 eV.", "Some polarisation reaches 1 per μm at 4.09 eV, but from 4.92 to 5.08 eV none does, and only at 5.47 eV do they all. The first polarisation lies along c and the last at 29° from a, 78° apart. In between, the strongest absorption falls back to 0.05 per μm, at 4.35 eV.", "Up to 11 eV, the mean ε₂, smoothed, has peaks of 2.4 at 7.5 eV and 2.4 at 8.0 eV.", "A weaker band lies below the main absorption, and the onset at 1 per μm may be either's.", "The remaining notes are on the crystal's structure and ground state.", "The magnetic order is undecided, since the lowest states are too close to rank with confidence."]}, "run_times": {"this_property": ["HSE06 single point with band energies (24 atoms, 3×3×3 k-mesh, bands at 5 k-points, spin-polarised): 53 s on 16 vCPUs (AMD EPYC).", "r²SCAN+U+rVV10 single point with independent-particle optics, 2 runs (24 atoms, 160 k-points, spin-polarised): 63 s (1 k-point for the optics, 46 empty bands) and 9.4 min (75 empty bands) on 16 vCPUs (AMD EPYC).", "Together these used 3.0 vCPU-hours."]}}